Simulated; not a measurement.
{"formula": "SrGe7N10", "space_group": "Pc", "property": "electric field gradients and quadrupole couplings", "method": {"name": "r²SCAN", "program": "dft", "known_error": "In our tests on 74 crystals, 83 quadrupole couplings of various elements lay typically 10% from the measured ones, and within 25% four times in five, though small ones can be far off."}, "notes": ["The gradients are for atoms at rest. Vzz is the tensor's principal value of largest size. A coupling is the size of eQVzz/h, for the isotope's tabulated quadrupole moment Q (Stone, IAEA, INDC(NDS)-0833, 2021). A site's number counts its element's sites in the structure's order.", "The remaining notes are on the crystal's structure and ground state.", "The gap in r²SCAN is typically 20 to 30% too narrow, by our tests."], "caution": "Some of these results are doubtful; see the notes after them.", "structure": {"cell": {"a": 7.207, "b": 7.114, "c": 10.16, "beta": 105.74}, "sites": [["Sr", "2a", -0.0073, 0.0272, -0.0067], ["Ge", "2a", 0.0631, 0.3737, 0.3221], ["Ge", "2a", 0.2481, 0.3642, 0.641], ["Ge", "2a", 0.3714, 0.0293, 0.3081], ["Ge", "2a", 0.428, 0.3696, 0.9458], ["Ge", "2a", 0.5663, 0.0281, 0.6181], ["Ge", "2a", 0.6172, 0.3782, 0.2503], ["Ge", "2a", 0.8031, 0.3935, 0.5598], ["N", "2a", 0.0265, 0.3742, 0.5], ["N", "2a", 0.1455, 0.1422, 0.2944], ["N", "2a", 0.2057, 0.4131, 0.8093], ["N", "2a", 0.3424, 0.1262, 0.6546], ["N", "2a", 0.4147, 0.4602, 0.1108], ["N", "2a", 0.4614, 0.1162, 0.9627], ["N", "2a", 0.5993, 0.1253, 0.2735], ["N", "2a", 0.6286, 0.5, 0.9096], ["N", "2a", 0.7745, 0.1562, 0.6116], ["N", "2a", 0.8336, 0.4165, 0.1908]], "relaxed_in": "r²SCAN", "starting_structure": "a calculated one from the Materials Project"}, "values": {"sites": {"Sr": {"Vzz_1e21_V_per_m2": -6.35, "asymmetry": 0.5, "isotope": "87Sr", "quadrupole_coupling_size_MHz": 46.8, "highest_NQR_line_MHz": 7.64}, "Ge1": {"Vzz_1e21_V_per_m2": -7.89, "asymmetry": 0.43, "isotope": "73Ge", "quadrupole_coupling_size_MHz": 37.4, "highest_NQR_line_MHz": 6.14}, "Ge2": {"Vzz_1e21_V_per_m2": 3.48, "asymmetry": 0.76, "isotope": "73Ge", "quadrupole_coupling_size_MHz": 16.5, "highest_NQR_line_MHz": 2.62}, "Ge3": {"Vzz_1e21_V_per_m2": -9.23, "asymmetry": 0.83, "isotope": "73Ge", "quadrupole_coupling_size_MHz": 43.7, "highest_NQR_line_MHz": 6.86}, "Ge4": {"Vzz_1e21_V_per_m2": -3.4, "asymmetry": 0.58, "isotope": "73Ge", "quadrupole_coupling_size_MHz": 16.1, "highest_NQR_line_MHz": 2.61}, "Ge5": {"Vzz_1e21_V_per_m2": -11.4, "asymmetry": 0.46, "isotope": "73Ge", "quadrupole_coupling_size_MHz": 53.9, "highest_NQR_line_MHz": 8.82}, "Ge6": {"Vzz_1e21_V_per_m2": 3.22, "asymmetry": 0.57, "isotope": "73Ge", "quadrupole_coupling_size_MHz": 15.3, "highest_NQR_line_MHz": 2.48}, "Ge7": {"Vzz_1e21_V_per_m2": -8.47, "asymmetry": 0.55, "isotope": "73Ge", "quadrupole_coupling_size_MHz": 40.1, "highest_NQR_line_MHz": 6.52}, "N1": {"Vzz_1e21_V_per_m2": -7.12, "asymmetry": 0.18, "Vzz_axis": "along b", "isotope": "14N", "quadrupole_coupling_size_MHz": 3.52, "highest_NQR_line_MHz": 2.8}, "N2": {"Vzz_1e21_V_per_m2": 5.52, "asymmetry": 0.81, "Vzz_axis": "at 16° to its shortest bond (to Ge)", "isotope": "14N", "quadrupole_coupling_size_MHz": 2.73, "highest_NQR_line_MHz": 2.6}, "N3": {"Vzz_1e21_V_per_m2": -6.23, "asymmetry": 0.04, "Vzz_axis": "at 77° to its shortest bond (to Ge)", "isotope": "14N", "quadrupole_coupling_size_MHz": 3.08, "highest_NQR_line_MHz": 2.33}, "N4": {"Vzz_1e21_V_per_m2": -5.42, "asymmetry": 0.16, "Vzz_axis": "at 79° to its shortest bond (to Ge)", "isotope": "14N", "quadrupole_coupling_size_MHz": 2.68, "highest_NQR_line_MHz": 2.11}, "N5": {"Vzz_1e21_V_per_m2": -7.17, "asymmetry": 0.07, "Vzz_axis": "at 89° to its shortest bond (to Ge)", "isotope": "14N", "quadrupole_coupling_size_MHz": 3.54, "highest_NQR_line_MHz": 2.72}, "N6": {"Vzz_1e21_V_per_m2": -7.36, "asymmetry": 0.24, "Vzz_axis": "at 87° to its shortest bond (to Ge)", "isotope": "14N", "quadrupole_coupling_size_MHz": 3.64, "highest_NQR_line_MHz": 2.94}, "N7": {"Vzz_1e21_V_per_m2": -4.96, "asymmetry": 0.12, "Vzz_axis": "at 69° to its shortest bond (to Ge)", "isotope": "14N", "quadrupole_coupling_size_MHz": 2.45, "highest_NQR_line_MHz": 1.91}, "N8": {"Vzz_1e21_V_per_m2": -7.02, "asymmetry": 0.08, "Vzz_axis": "at 83° to its shortest bond (to Ge)", "isotope": "14N", "quadrupole_coupling_size_MHz": 3.47, "highest_NQR_line_MHz": 2.68}, "N9": {"Vzz_1e21_V_per_m2": 5.84, "asymmetry": 0.91, "Vzz_axis": "at 23° to its shortest bond (to Ge)", "isotope": "14N", "quadrupole_coupling_size_MHz": 2.89, "highest_NQR_line_MHz": 2.82}, "N10": {"Vzz_1e21_V_per_m2": -6.73, "asymmetry": 0.19, "Vzz_axis": "at 80° to its shortest bond (to Ge)", "isotope": "14N", "quadrupole_coupling_size_MHz": 3.33, "highest_NQR_line_MHz": 2.66}}}, "ground_state": {"method": "r²SCAN", "program": "dft", "energy_above_hull_meV_per_atom": 35, "magnetic_order": "none"}, "notes_on_the_results": {"notes": ["By Löwdin's projections, N1's p orbital along the axis of Vzz holds 1.70 electrons, and the two across it 1.38 each on average; N5's p orbital along the axis of Vzz holds 1.72 electrons, and the two across it 1.39 each on average; N6's p orbital along the axis of Vzz holds 1.71 electrons, and the two across it 1.38 each on average. These counts move charge from anions to cations, so they compare only between sites with like neighbours, and to about 0.03 electron. In our tests such counts followed large changes of a gradient, but not always those of about 10%.", "Where the asymmetry is near 1, Vzz's sign and axis say little."]}, "run_times": {"this_property": ["r²SCAN single point with electric field gradients (36 atoms, 80 k-points): 45 s on 16 vCPUs (Intel Xeon).", "r²SCAN single point (36 atoms, 80 k-points): 44 s on 16 vCPUs (AMD EPYC).", "Together these used 24 vCPU-minutes."]}}